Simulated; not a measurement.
{"formula": "WOCl4", "space_group": "I4", "property": "dielectric response", "method": {"name": "r²SCAN perturbation theory for the field, and r²SCAN+rVV10 finite displacements for the vibrations, at 0 K", "program": "dft", "known_error": "In our tests against measurements, in r²SCAN, electronic permittivities under 5, in transition metals' compounds, were typically 10% off (4 crystals), and static ones under 20 were 4% off (85, mostly measured at room temperature)."}, "notes": ["The indices and the reflectance, at normal incidence, hold well below the gap and above the vibrations, and the polarisability is by Clausius and Mossotti's relation. A single permittivity is a mean over directions, and the single index and the reflectance follow from the mean electronic permittivity. The principal indices are listed lowest first, and the birefringence is their spread.", "Tensors have x along a and y in the plane of a and b, and a Born tensor is that of the atom at its site's listed position, with a row for each direction of the field.", "The listed frequencies are harmonic, at Γ and transverse, with each degenerate set given once. Stability away from Γ wasn't calculated.", "The static permittivity is for a cell that keeps its shape, so it leaves out any part from a piezoelectric strain.", "The values leave out spin–orbit coupling.", "The remaining notes are on the crystal's structure and ground state.", "The gap of a halide in r²SCAN+rVV10 is typically 25 to 35% too narrow, by our tests."], "caution": "The crystal's structure or ground state is in some doubt; see the notes after the results.", "structure": {"cell": {"a": 8.429, "c": 3.901}, "sites": [["W", "2a", 0, 0, 0], ["O", "2a", 0, 0, 0.4438], ["Cl", "8c", 0.0705, 0.7396, 0.9256]], "relaxed_in": "r²SCAN+rVV10", "starting_structure": "a measured one from the Crystallography Open Database"}, "values": {"static_permittivity": 6.0, "electronic_permittivity": 4.14, "ionic_permittivity": 1.85, "refractive_index": 2.04, "principal_refractive_indices": [1.966, 2.07, 2.07], "birefringence": 0.103, "reflectance_below_the_gap": 0.116, "electronic_polarisability_Å3_per_formula_unit": 16.9, "static_permittivity_tensor": [[6.25, 0, 0], [0, 6.25, 0], [0, 0, 5.5]], "electronic_permittivity_tensor": [[4.28, 0, 0], [0, 4.28, 0], [0, 0, 3.87]], "born_charges_e": [{"site": "W", "mean": 5.99, "tensor": [[5.78, -0.09, 0], [0.09, 5.78, 0], [0, 0, 6.41]]}, {"site": "O", "mean": -2.13, "tensor": [[-0.61, 0.04, 0], [-0.04, -0.61, 0], [0, 0, -5.18]]}, {"site": "Cl", "mean": -0.96, "tensor": [[-0.58, 0.48, 0.06], [0.45, -2.0, -0.24], [0.01, -0.09, -0.31]]}], "infrared_active_frequencies_cm-1": [85, 131, 145, 165, 334, 364, 398, 820], "permittivity_that_each_adds": [0.0, 0.1, 0.33, 0.21, 0.59, 0.29, 0.0, 0.33], "other_optical_frequencies_cm-1": [113, 220, 327], "highest_polar_longitudinal_frequency_cm-1": 919}, "ground_state": {"method": "r²SCAN+rVV10", "program": "dft", "energy_above_hull_meV_per_atom": 0, "magnetic_order": "none"}, "notes_on_the_results": {"notes": ["Of the 1.85 that the ions add to the mean permittivity, 0.59 comes from the vibration at 334 cm⁻¹ (kinetic energy 61% O, 23% W and 16% Cl), 0.33 from that at 145 cm⁻¹ (85% Cl and 12% W) and 0.33 from that at 820 cm⁻¹ (94% O). The polar vibrations' mean frequency, weighted by what each adds and taken over inverse squares, is 223 cm⁻¹.", "The lowest optical vibration's kinetic energy is 100% Cl, and the highest one's 94% O.", "The remaining notes are on the crystal's structure and ground state.", "Learned potentials relaxed some other structures of this formula and put them higher, and DFT didn't calculate them, so one may still be lower."]}, "run_times": {"this_property": ["r²SCAN+rVV10 finite-difference Γ-point phonons with their ground state (6 atoms, 160 k-points): 23 s on 16 vCPUs (AMD EPYC).", "r²SCAN DFPT permittivity and Born charges with their ground state (6 atoms, 160 k-points, further k-points of its own for the field's response): 6 s on 16 vCPUs (AMD EPYC).", "Together these used 7.7 vCPU-minutes."]}}